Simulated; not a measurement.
{"formula": "Ca7H12Cl2", "space_group": "P-6", "property": "elastic stiffness", "method": {"name": "r²SCAN, from the stresses under strains of about 1% with the atoms relaxed, at 0 K", "program": "dft", "known_error": "In our tests of r²SCAN on semiconductors and insulators without moments, the bulk modulus was typically 6% from the measured one (167 crystals), and the shear modulus 4%, mostly too high (57)."}, "notes": ["The constants are the independent ones, in Voigt's notation, with x along a and y in the plane of a and b.", "The first three moduli are a polycrystal's, as Hill's means of Reuss's and Voigt's bounds, and they give the sound speeds and the Debye temperature. The hydrostatic bulk modulus is a single crystal's, in the limit of zero pressure. The minimum conductivity is Cahill's estimate of what vibrations alone would carry in the same solid fully disordered, at high temperature, and isn't the crystal's.", "An elastically stable crystal can still have unstable vibrations.", "The remaining notes are on the crystal's structure and ground state.", "The gap in r²SCAN is typically 20 to 30% too narrow, by our tests."], "structure": {"cell": {"a": 9.296, "c": 3.664}, "sites": [["Ca", "1a", 0, 0, 0], ["Ca", "3j", 0.4112, 0.1054, 0], ["Ca", "3k", 0.1149, 0.7181, 0.5], ["H", "3j", 0.1174, 0.2752, 0], ["H", "3j", 0.4232, 0.3647, 0], ["H", "3k", 0.0476, 0.4386, 0.5], ["H", "3k", 0.2152, 0.1144, 0.5], ["Cl", "1c", "1/3", "2/3", 0], ["Cl", "1f", "2/3", "1/3", 0.5]], "relaxed_in": "r²SCAN", "starting_structure": "a calculated one from the Materials Project"}, "values": {"bulk_modulus_GPa": 49.2, "shear_modulus_GPa": 37.2, "young_modulus_GPa": 89.2, "poisson_ratio": 0.2, "elastically_stable": true, "elastic_constants_GPa": {"C11": 96.1, "C12": 25.3, "C13": 23.9, "C33": 104, "C44": 38.2}, "density_g_per_cm3": 2.2, "hydrostatic_bulk_modulus_GPa": 49.2, "bulk_modulus_bounds_GPa": [49.2, 49.2], "shear_modulus_bounds_GPa": [37.2, 37.2], "universal_anisotropy_index": 0.01, "bulk_over_shear_modulus": 1.32, "young_moduli_along_x_y_z_GPa": [86.3, 86.3, 94.8], "linear_compressibilities_along_x_y_z_per_TPa": [6.98, 6.98, 6.4], "longitudinal_sound_speed_km_per_s": 6.7, "transverse_sound_speed_km_per_s": 4.11, "mean_sound_speed_km_per_s": 4.54, "debye_temperature_K": 574, "minimum_lattice_thermal_conductivity_W_per_m_K": 1.5}, "ground_state": {"method": "r²SCAN", "program": "dft", "energy_above_hull_meV_per_atom": 0, "magnetic_order": "none"}, "run_times": {"this_property": ["r²SCAN relaxation in a fixed cell for the elastic constants, 4 runs (21 atoms, 128 k-points, 3 steps): 8 to 36 s each on 16 vCPUs (AMD EPYC), summing to 77 s."]}}